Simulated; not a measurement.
{"material": "amorphous Al₇₈P₂₂ oxide", "nominal_atomic_percent": {"Al": 28.68, "O": 63.24, "P": 8.09}, "how_its_cells_were_made": "The learned potential PET-MAD-S 1.6 cooled 6 melts of about 99 atoms (starting temperature 3300 to 4200 K) at 73 to 93 K/ps, with its pressure corrected to DFT's, to 45% of their starting temperature, and then to 300 K in a few ps. VASP, in r²SCAN+rVV10 without spin, then relaxed each glass's atoms and volume at 0 K. Springs kept the hot anions from pairing. So fast a quench leaves more disorder than a real glass has, and the composition may really crystallise or unmix.", "cell": "Number 2 of 6. One cell's values scatter about the glass's.", "atoms_in_the_cell": {"Al": 28, "O": 62, "P": 8}, "structure": {"method": "A learned potential's quench, last relaxed in r²SCAN+rVV10 by our DFT code.", "cubic_cell_side_angstrom": 10.416, "positions_angstrom": {"Al": [[5.42, 4.44, 6.5], [9.75, 2.37, 1.6], [4.41, 2.74, 2.17], [1.79, 1.02, 3.01], [9.87, 9.23, 6.94], [7.82, 3.06, 5.35], [8.41, 0.34, 9.04], [4.77, 0.15, 1.64], [3.45, 6.01, 4.25], [7.14, 8.97, 6.63], [7.12, 1.27, 2.58], [8.97, 9.69, 0.97], [6.12, 5.7, 4.17], [9.79, 7.42, 2.3], [0.09, 2.23, 7.12], [6.93, 8.58, 3.28], [2.0, 8.92, 1.25], [1.71, 0.02, 5.77], [0.89, 0.97, 10.35], [0.89, 4.33, 9.72], [0.09, 3.53, 4.34], [5.41, 0.7, 8.84], [6.2, 8.68, 10.41], [4.88, 10.02, 5.88], [1.13, 8.22, 4.19], [4.51, 7.39, 1.76], [2.53, 7.8, 6.54], [8.84, 6.84, 5.15]], "O": [[1.13, 4.49, 5.42], [6.79, 4.8, 2.74], [9.89, 0.09, 9.96], [5.71, 10.1, 7.44], [1.35, 4.75, 1.0], [0.27, 2.62, 0.1], [6.17, 7.91, 1.57], [1.62, 6.24, 7.1], [9.1, 4.48, 3.77], [8.68, 0.95, 1.69], [0.39, 6.11, 9.58], [8.31, 9.99, 7.53], [3.97, 7.45, 7.52], [5.13, 10.16, 10.3], [8.87, 6.0, 1.82], [9.59, 5.76, 6.38], [3.21, 9.63, 6.27], [7.67, 9.53, 10.16], [7.76, 4.06, 9.11], [9.59, 2.8, 5.69], [3.23, 6.43, 1.03], [2.42, 5.16, 3.11], [0.51, 2.39, 3.0], [2.44, 1.79, 4.84], [8.53, 3.58, 1.53], [0.26, 0.48, 6.68], [1.65, 8.32, 10.02], [3.41, 1.26, 2.26], [7.49, 2.04, 4.04], [7.03, 2.76, 7.01], [7.0, 1.55, 9.17], [6.5, 7.43, 7.29], [10.14, 7.12, 4.05], [2.51, 3.61, 9.28], [3.7, 9.01, 1.74], [7.35, 6.98, 4.16], [1.23, 0.14, 1.46], [6.86, 4.56, 5.41], [6.21, 10.15, 2.66], [1.42, 10.05, 4.05], [5.31, 5.36, 8.0], [5.76, 1.87, 1.59], [4.78, 6.53, 3.21], [1.12, 7.96, 2.38], [8.69, 8.36, 5.93], [4.29, 3.24, 3.84], [4.31, 2.02, 8.51], [4.15, 3.18, 6.26], [10.19, 8.22, 8.4], [9.1, 2.02, 8.28], [2.61, 7.39, 4.79], [3.75, 4.05, 1.28], [4.68, 5.58, 5.38], [9.79, 8.01, 0.47], [0.96, 8.65, 6.07], [6.19, 9.13, 5.08], [1.93, 2.1, 7.41], [0.37, 4.12, 7.82], [8.61, 8.8, 2.5], [4.81, 1.12, 5.03], [5.43, 7.38, 9.52], [2.4, 1.05, 9.56]], "P": [[8.28, 4.76, 2.45], [0.31, 7.62, 9.67], [2.8, 2.25, 8.66], [0.58, 5.22, 6.69], [7.7, 2.79, 8.41], [5.29, 6.9, 8.06], [2.68, 5.1, 1.59], [3.91, 2.34, 5.02]]}}, "density": {"method": "The volume that VASP's r²SCAN+rVV10 gave after the learned potential's quench.", "known_error": "It was 4% from the measured density (root mean square) in 45 oxide glasses and dense films.", "g_per_cm3": 2.93}, "thermal_conductivity": {"method": "Calculated by the harmonic theory of Allen and Feldman, in r²SCAN+rVV10 without spin, by our plane-wave PAW DFT code. That relaxed the cell's atoms again at its volume, to 0.003 eV/Å, and found its force constants by perturbation theory, at 500 eV and Γ. They were interpolated to 4×4×4 wavevectors, with the long-ranged forces of the Born charges. A mode's diffusivity sums its couplings to the others by the heat flux, and we gave that sum's delta function a Gaussian's standard deviation of 1.6 meV, which is four spacings of the lower half of the modes. The modes have Bose–Einstein statistics, and the structure is frozen at every temperature. Anharmonicity, the long free paths of sound waves, any electrons' heat and a film's interfaces are left out.", "known_error": "It usually reads low, and it failed its check on films. For about 55 bulk oxide glasses at room temperature, it gave a median 0.8 of the measured value, and 0.65 to 1.1 for eight in ten. About a quarter of those were measured as diffusivities, which we multiplied by our own heat capacities. For 19 oxide and nitride films the median was 0.8 too, but that range was 0.5 to 1.6, and it predicted the changes between one laboratory's films no better than assuming none. In–Zn and In–Ga–Zn oxides read 0.45 to 0.75, and no oxide of Hf or Zr could be checked. Other temperatures are nearly unchecked, and the cold values can be much lower still, as Si₃N₄'s was at 100 K.", "at_300_k_w_per_m_k": 1.12, "along_x_y_and_z_at_300_k_w_per_m_k": [1.16, 1.14, 1.06], "by_temperature_w_per_m_k": {"100 K": 0.452, "150 K": 0.693, "200 K": 0.879, "250 K": 1.02, "300 K": 1.12, "400 K": 1.25, "500 K": 1.33, "600 K": 1.38}}, "dielectric_response": {"method": "Perturbation theory in r²SCAN+rVV10 by our DFT code, on a shifted 2×2×2 mesh, with the ions' part from the harmonic modes at Γ. One soft mode can dominate that part in a cell.", "known_error": "These weren't themselves checked against measurements. In 356 oxide cells both constants were a median 2% above those of a method in VASP, whose static constant erred by about 25% against measured oxides. That one was 1.6 to 1.8 times too high for five of nine films with much La or Zr, and only 0.4 to 0.6 of the four highest measured constants, those of Nb₂O₅, SrTa₂O₆, LaLuO₃ and a bismuth borate.", "electronic_dielectric_constant": 2.59, "static_dielectric_constant": 6.51, "mean_born_charges_e": {"Al": 2.78, "O": -1.71, "P": 3.5}}, "run_times": ["r²SCAN+rVV10 relaxation, perturbation theory with a field and Allen–Feldman sums in our DFT code (98 atoms): 355 s on 16 vCPUs (AMD EPYC)."]}